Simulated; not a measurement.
{"material": "amorphous SiO₂/largely crystalline HfO₂ with an oxide layer of 50% Li and 50% Sn, at 3.6×10¹⁴ cations/cm²", "family": "thinner and thicker dipole layers between amorphous silica and largely crystalline hafnia", "design": {"dopant": "Sn", "codopant": "Li", "share": 50, "cations": 4}, "added_cations_1e14_per_cm2": {"Li": 1.81, "Sn": 1.81}, "method": "Learned potentials made this structure. NEP89 quenched the two films, and PET-MAD relaxed them, and then, with every mass set to 25 u, melted the middle of the stack at 5000 K, held it at 3200 K for 4.5 ps, cooled it to 1400 K in 9 ps and then to 100 K, and relaxed it. r²SCAN at 500 eV (PAW, Γ point, dipole correction) then relaxed it for up to 12 steps, towards 0.12 eV/Å. Atoms tagged 0 stayed where the potentials put them, and those tagged 2 moved as one body. The undoped stacks' and crystalline oxides' values were calculated beforehand in the DFT code, with the same PAW files. A threshold shift is the vacuum step of a blank, which is the same stack with a layer of HfO₂, less this stack's. The blank's layer has as many cations as this one. What HSE06 adds to the blank is taken from a blank with eight. No cell was tested for whether bonds still join the silica to the hafnia.", "check_against_measurements": "At this dose the method failed its check. With La, Al and Y, mean shifts from the blank were 0.165 V off, where predicting no shift gives 0.166, though the three came out in the measured order. From the stack with no layer, which wasn't the check's zero, they were 0.05 V off. The measured values were interpolated or scaled from other doses, and the other elements and quantities are unchecked at this one. No measured shift was compared for Li. No measured shift was compared for Sn.", "limits": "There is no silicon channel, gate metal or fixed charge, and the layer was put at the interface by hand. The potentials have no explicit long-range electrostatics. PET-MAD's energies favour large dipoles more than r²SCAN's do, so it probably exaggerates differences between layers. The slab's free faces can set its gap. The melt's height is fixed by an assumed volume for each oxide, which the added thickness mostly repeats.", "note": "This is one small glass. Its step scatters from glass to glass by 0.6 to 1.2 V, depending on the layer, so only the mean of many is a prediction. A state's shares are as the DFT code divides it among the atoms, and another division would give other shares.", "zero_of_the_shifts": "The blank only adds HfO₂ to HfO₂, which should shift nothing, yet its vacuum step lies 0.21 ± 0.05 V from that of the stack with no layer, for an unknown cause. So the zero of these shifts is unsure by about that much, and those from the blank were mostly more negative than the measured ones.", "threshold_shift_of_all_cells_V": {"mean": -0.306, "standard_error": 0.077, "cells": 124, "mean_from_the_stack_with_no_layer": -0.094}, "r2SCAN": {"vacuum_step_hafnia_less_silica_eV": -1.201, "slab_gap_eV": 3.73, "highest_filled_state_shares": {"O": 0.96, "Si": 0.0, "Hf": 0.04, "Li": 0.0, "Sn": 0.0}, "lowest_empty_state_shares": {"O": 0.58, "Si": 0.04, "Hf": 0.05, "Li": 0.01, "Sn": 0.32}, "threshold_shift_V": -0.879, "largest_force_left_eV_per_angstrom": 0.381, "dopants": {"Li": {"effective_coordination_number": 2.6, "oxygen_bond_angstrom": 1.997, "share_of_its_oxygens_on_Si": 0.8, "share_of_its_oxygens_on_Hf": 0.2}, "Sn": {"effective_coordination_number": 4.71, "oxygen_bond_angstrom": 1.995, "share_of_its_oxygens_on_Si": 0.6, "share_of_its_oxygens_on_Hf": 0.5}}, "Si_O_Si_bridges": 42, "oxygens_on_one_Si": 12, "O_O_bonds": 0}, "structure_from_the_learned_potentials": {"cell_angstrom": [10.5, 10.5, 28.0], "elements": "O O O O O Si O Si O O O O Si O Si O Si O Si O O O O Si O Si Si Si O Si O O O Si O Si Si O Si Si O O Si O O Si O Si O O O O O O O Si Si O O O O Si O O O O O O Si O O Si O Hf O O O O Hf Hf O O Hf O O Hf O O Hf O Hf O O O O O Hf O Hf O O O O O O O Hf O O O Hf Hf Hf O O Hf O Hf Hf O O O Hf Hf Hf O O O O O O Hf Hf Hf O O Hf O O O O O O Hf Li O O Li O Sn O Sn O", "tags": "000101110101011001100000000101101110000000101101110011000101111110111101122221211211221121212222121122221221211221121212221111222112111211111212111111111", "positions_angstrom": [[1.98, 3.914, 8.238], [7.871, 2.614, 8.355], [5.545, 5.747, 6.86], [6.894, 0.483, 13.168], [4.013, 0.08, 6.279], [2.337, 3.348, 14.075], [3.195, 5.154, 10.736], [1.814, 4.875, 11.59], [9.98, 6.447, 5.478], [4.861, 8.013, 10.63], [4.756, 4.007, 8.627], [3.189, 9.952, 10.779], [0.583, 4.335, 8.967], [7.024, 9.469, 10.19], [9.46, 9.006, 13.787], [0.914, 9.46, 9.217], [7.845, 2.907, 6.74], [0.352, 8.216, 13.637], [1.998, 0.064, 9.828], [8.814, 4.104, 6.219], [8.344, 1.584, 5.905], [6.611, 7.559, 8.537], [1.002, 4.284, 5.824], [5.262, 9.753, 6.896], [1.362, 9.98, 6.703], [8.335, 0.04, 6.427], [10.143, 5.045, 6.318], [5.375, 0.21, 13.654], [5.351, 8.254, 6.272], [7.07, 4.554, 11.631], [9.296, 9.932, 15.081], [2.798, 0.661, 8.531], [9.02, 5.812, 14.8], [3.896, 8.823, 11.679], [3.921, 3.785, 13.766], [9.176, 7.733, 6.116], [5.084, 4.227, 7.058], [10.095, 8.07, 7.413], [2.203, 3.553, 6.65], [0.196, 9.522, 7.768], [6.27, 3.27, 6.49], [4.989, 9.603, 8.482], [4.86, 2.978, 12.708], [9.394, 0.018, 7.682], [8.786, 1.4, 10.639], [4.511, 4.355, 10.195], [2.123, 1.965, 6.344], [1.69, 7.342, 13.436], [4.836, 9.402, 12.868], [5.846, 5.114, 10.721], [6.756, 10.362, 6.767], [8.835, 9.25, 5.498], [0.696, 4.939, 10.436], [6.401, 3.462, 12.681], [10.26, 2.956, 9.14], [2.582, 0.539, 6.932], [6.294, 7.138, 6.989], [1.342, 1.153, 10.75], [7.734, 7.048, 6.308], [2.752, 7.996, 12.408], [8.181, 3.893, 10.659], [7.738, 6.441, 13.966], [7.74, 5.714, 12.501], [2.272, 7.062, 14.886], [9.106, 2.133, 14.642], [10.331, 5.324, 7.92], [4.377, 2.997, 11.118], [1.811, 3.447, 12.46], [8.76, 2.712, 9.696], [4.502, 1.432, 12.998], [3.7, 4.014, 6.241], [5.84, 8.639, 9.488], [7.271, 1.72, 16.944], [1.983, 7.368, 20.995], [5.481, 0.685, 22.522], [0.233, 0.998, 20.696], [5.48, 3.492, 22.46], [1.907, 2.303, 18.734], [8.984, 2.118, 20.99], [5.3, 1.089, 17.08], [0.634, 10.416, 17.146], [1.981, 0.685, 22.517], [3.833, 3.916, 18.284], [9.482, 9.931, 12.418], [5.485, 8.745, 22.468], [5.484, 7.369, 20.999], [0.182, 7.322, 16.955], [2.026, 8.058, 18.764], [3.734, 10.034, 22.094], [8.168, 7.998, 13.697], [0.235, 10.036, 22.092], [8.968, 4.873, 18.825], [3.733, 1.0, 20.702], [8.984, 5.933, 22.52], [5.478, 5.932, 22.522], [7.237, 8.777, 20.517], [2.007, 1.413, 16.813], [0.233, 6.252, 20.7], [9.171, 0.856, 16.455], [5.479, 7.55, 18.932], [1.982, 5.932, 22.515], [3.733, 6.252, 20.7], [1.979, 3.492, 22.455], [7.232, 6.253, 20.707], [1.453, 4.403, 14.926], [3.726, 3.522, 20.505], [0.23, 4.781, 22.084], [4.274, 7.822, 16.658], [0.233, 8.772, 20.514], [9.006, 7.584, 18.907], [0.2, 3.628, 18.455], [3.729, 4.782, 22.086], [5.482, 2.118, 20.993], [9.037, 2.305, 18.874], [3.822, 2.531, 16.835], [7.234, 10.035, 22.098], [5.479, 2.375, 18.827], [1.982, 2.117, 20.986], [7.21, 8.706, 18.448], [1.986, 8.743, 22.464], [8.982, 3.494, 22.458], [0.228, 3.523, 20.501], [1.79, 5.874, 16.392], [5.468, 6.283, 16.546], [0.167, 8.819, 18.278], [7.278, 7.289, 16.983], [7.231, 3.526, 20.507], [7.233, 1.003, 20.708], [8.985, 8.744, 22.472], [3.698, 5.214, 16.595], [10.478, 4.874, 16.755], [7.231, 4.783, 22.091], [7.345, 3.41, 18.322], [3.895, 8.793, 18.307], [7.926, 4.362, 16.591], [8.988, 0.686, 22.519], [8.954, 6.169, 17.318], [0.093, 2.384, 16.765], [5.698, 4.822, 18.066], [6.32, 6.223, 14.711], [1.346, 5.967, 12.647], [3.742, 8.776, 20.512], [1.942, 4.863, 18.335], [8.984, 7.371, 21.0], [2.779, 1.762, 11.645], [8.735, 9.908, 17.883], [2.129, 1.91, 14.77], [10.437, 1.068, 11.809], [5.31, 0.284, 15.236], [7.826, 10.486, 11.574], [3.382, 0.044, 17.408], [9.492, 3.884, 15.286], [5.72, 10.025, 18.248]]}, "structure_after_r2SCAN": {"cell_angstrom": [10.5, 10.5, 28.0], "elements": "O O O O O Si O Si O O O O Si O Si O Si O Si O O O O Si O Si Si Si O Si O O O Si O Si Si O Si Si O O Si O O Si O Si O O O O O O O Si Si O O O O Si O O O O O O Si O O Si O Hf O O O O Hf Hf O O Hf O O Hf O O Hf O Hf O O O O O Hf O Hf O O O O O O O Hf O O O Hf Hf Hf O O Hf O Hf Hf O O O Hf Hf Hf O O O O O O Hf Hf Hf O O Hf O O O O O O Hf Li O O Li O Sn O Sn O", "tags": "000101110101011001100000000101101110000000101101110011000101111110111101122221211211221121212222121122221221211221121212221111222112111211111212111111111", "positions_angstrom": [[1.98, 3.914, 8.238], [7.871, 2.614, 8.355], [5.545, 5.747, 6.86], [7.152, -0.222, 12.929], [4.013, 0.08, 6.279], [2.863, 3.324, 13.902], [3.348, 5.168, 10.685], [1.989, 4.855, 11.529], [9.98, 6.447, 5.478], [5.231, 8.291, 10.75], [4.756, 4.007, 8.627], [3.252, 9.986, 10.742], [0.583, 4.335, 8.967], [7.316, 9.626, 9.83], [9.901, 9.077, 13.636], [0.914, 9.46, 9.217], [7.845, 2.907, 6.74], [0.815, 8.326, 13.518], [1.998, 0.072, 9.845], [8.814, 4.104, 6.219], [8.344, 1.584, 5.905], [6.611, 7.559, 8.537], [1.002, 4.284, 5.824], [5.262, 9.753, 6.896], [1.362, 9.98, 6.703], [8.335, 0.04, 6.427], [10.143, 5.045, 6.318], [5.699, 0.063, 13.535], [5.351, 8.254, 6.272], [7.318, 4.775, 11.493], [9.815, 10.068, 14.887], [2.798, 0.661, 8.531], [9.644, 5.829, 14.547], [4.022, 8.9, 11.642], [4.402, 3.784, 13.587], [9.176, 7.733, 6.116], [5.084, 4.227, 7.058], [10.095, 8.07, 7.413], [2.203, 3.553, 6.65], [0.196, 9.522, 7.768], [6.27, 3.27, 6.49], [4.989, 9.603, 8.482], [5.345, 2.98, 12.552], [9.394, 0.018, 7.682], [8.642, 1.664, 10.784], [4.691, 4.42, 10.18], [2.123, 1.965, 6.344], [2.014, 7.298, 13.239], [4.622, 9.476, 13.028], [5.987, 5.264, 10.679], [6.756, 10.362, 6.767], [8.835, 9.25, 5.498], [0.813, 4.898, 10.436], [6.832, 3.581, 12.508], [10.26, 2.956, 9.14], [2.582, 0.539, 6.932], [6.294, 7.138, 6.989], [1.395, 1.174, 10.797], [7.734, 7.048, 6.308], [2.967, 7.782, 12.029], [8.348, 4.197, 10.406], [8.28, 6.462, 13.862], [8.051, 5.91, 12.341], [2.807, 7.054, 14.588], [9.97, 2.238, 14.361], [10.331, 5.324, 7.92], [4.708, 3.019, 11.029], [2.162, 3.42, 12.363], [8.759, 2.814, 9.677], [5.172, 1.43, 12.832], [3.7, 4.014, 6.241], [6.014, 8.764, 9.436], [7.979, 1.753, 16.698], [2.743, 7.413, 20.745], [6.24, 0.73, 22.273], [0.992, 1.044, 20.446], [6.239, 3.537, 22.211], [2.682, 2.383, 18.49], [9.744, 2.163, 20.74], [6.019, 1.112, 16.872], [1.305, 10.521, 16.915], [2.74, 0.73, 22.268], [4.554, 3.896, 18.046], [9.853, 9.954, 12.234], [6.244, 8.79, 22.219], [6.244, 7.414, 20.749], [0.887, 7.486, 16.709], [2.717, 8.097, 18.579], [4.494, 10.079, 21.844], [8.668, 8.029, 13.666], [0.994, 10.081, 21.842], [9.72, 4.958, 18.611], [4.492, 1.045, 20.453], [9.743, 5.978, 22.27], [6.238, 5.977, 22.272], [7.997, 8.822, 20.268], [2.724, 1.448, 16.602], [0.992, 6.297, 20.45], [9.889, 0.98, 16.256], [6.195, 7.547, 18.598], [2.741, 5.977, 22.266], [4.492, 6.297, 20.45], [2.739, 3.537, 22.205], [7.992, 6.298, 20.457], [2.082, 4.41, 14.788], [4.486, 3.567, 20.255], [0.99, 4.826, 21.835], [4.577, 7.659, 16.553], [0.992, 8.817, 20.264], [9.749, 7.65, 18.667], [0.963, 3.767, 18.226], [4.488, 4.827, 21.836], [6.241, 2.163, 20.744], [9.8, 2.355, 18.616], [4.549, 2.528, 16.575], [7.994, 10.08, 21.848], [6.217, 2.399, 18.592], [2.741, 2.162, 20.737], [7.972, 8.773, 18.197], [2.746, 8.788, 22.214], [9.741, 3.539, 22.209], [0.987, 3.568, 20.252], [2.667, 6.074, 16.265], [6.113, 6.359, 16.533], [0.87, 8.909, 18.052], [8.013, 7.358, 16.756], [7.99, 3.571, 20.258], [7.993, 1.048, 20.459], [9.744, 8.789, 22.222], [4.46, 5.153, 16.352], [11.297, 5.07, 16.592], [7.991, 4.828, 21.841], [8.112, 3.45, 18.074], [4.564, 8.834, 18.113], [8.811, 4.335, 16.387], [9.747, 0.731, 22.27], [9.705, 6.246, 17.07], [0.845, 2.528, 16.545], [6.452, 4.837, 17.873], [6.923, 6.206, 14.699], [1.473, 5.902, 12.618], [4.501, 8.821, 20.263], [2.738, 4.936, 18.172], [9.744, 7.416, 20.75], [3.034, 1.808, 11.405], [9.457, 9.993, 17.672], [2.733, 1.863, 14.561], [10.745, 1.374, 12.28], [5.845, 0.235, 15.099], [8.192, 10.386, 11.34], [4.054, 0.074, 17.268], [10.412, 3.988, 15.061], [6.422, 10.014, 17.989]]}, "run_times": ["melt and quench of 2 cells with the learned potential PET-MAD, 64 runs (153 atoms): 2,410 to 6,810 s each on 4 vCPUs (AMD EPYC, Intel Xeon).", "r²SCAN relaxation, 128 runs (153 atoms): 100 to 807 s each on 16 vCPUs (AMD EPYC, Intel Xeon).", "HSE06 single point, 4 runs (153 atoms): 536 to 932 s each on 16 vCPUs (AMD EPYC, Intel Xeon)."]}